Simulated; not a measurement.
{"formula": "La6Ga2Al", "space_group": "Immm", "property": "electric field gradients and quadrupole couplings", "method": {"name": "r²SCAN", "program": "dft", "known_error": "In our tests on 74 crystals, none a known magnet or with a U, 83 quadrupole couplings lay typically 10% from the measured ones, but small ones can be far off, and in four salts with nearly degenerate d orbitals Fe's Mössbauer splittings were mostly 1.6 to 3 times too large."}, "notes": ["The gradients are for atoms at rest. Vzz is the tensor's principal value of largest size. A coupling is the size of eQVzz/h, for the isotope's tabulated quadrupole moment Q (Stone, IAEA, INDC(NDS)-0833, 2021). A site's number counts its element's sites in the structure's order.", "The gradients are those of the magnetic state, whose order, uneven filling of the orbitals or slight distortion can give a site a gradient or an asymmetry that the structure's symmetry forbids. Where it makes a site's atoms differ, the largest is given. An NQR line leaves out the hyperfine field of that order, which would split it."], "caution": "Some of these results are doubtful; see the notes after them.", "structure": {"cell": {"a": 10.138, "b": 10.382, "c": 10.929}, "sites": [["La", "8l", 0, 0.306, 0.2496], ["La", "8m", 0.2031, 0, 0.1694], ["La", "8n", 0.272, 0.3272, 0], ["Ga", "4g", 0, 0.1569, 0], ["Ga", "4i", 0, 0, 0.3814], ["Al", "2b", 0, 0.5, 0.5], ["Al", "2d", 0.5, 0, 0.5]], "relaxed_in": "r²SCAN", "starting_structure": "a calculated one from the Alexandria database"}, "values": {"sites": {"La1": {"Vzz_1e21_V_per_m2": 14.5, "asymmetry": 0.5, "isotope": "139La", "quadrupole_coupling_size_MHz": 72.1, "highest_NQR_line_MHz": 15.1}, "La2": {"Vzz_1e21_V_per_m2": -6.49, "asymmetry": 0.07, "isotope": "139La", "quadrupole_coupling_size_MHz": 32.3, "highest_NQR_line_MHz": 6.92}, "La3": {"Vzz_1e21_V_per_m2": -15.7, "asymmetry": 0.17, "isotope": "139La", "quadrupole_coupling_size_MHz": 78.0, "highest_NQR_line_MHz": 16.7}, "Ga1": {"Vzz_1e21_V_per_m2": 7.1, "asymmetry": 0.03, "isotope": "69Ga", "quadrupole_coupling_size_MHz": 29.4, "highest_NQR_line_MHz": 14.7}, "Ga2": {"Vzz_1e21_V_per_m2": -1.41, "asymmetry": 0.93, "isotope": "69Ga", "quadrupole_coupling_size_MHz": 5.83, "highest_NQR_line_MHz": 3.31}, "Al1": {"Vzz_1e21_V_per_m2": -1.16, "asymmetry": 0.66, "Vzz_axis": "along c", "isotope": "27Al", "quadrupole_coupling_size_MHz": 4.11, "highest_NQR_line_MHz": 1.15}, "Al2": {"Vzz_1e21_V_per_m2": 0.45, "asymmetry": 0.54, "Vzz_axis": "along b (towards a neighbouring Ga)", "isotope": "27Al", "quadrupole_coupling_size_MHz": 1.61, "highest_NQR_line_MHz": 0.46}}}, "ground_state": {"method": "r²SCAN", "program": "dft", "energy_above_hull_meV_per_atom": 49, "magnetic_order": "ferromagnetic", "kind_of_order_is_decided_in_this_method": false}, "notes_on_the_results": {"notes": ["By Löwdin's projections, Al1's p orbital along the axis of Vzz holds 0.84 electrons, and the two across it 0.84 each on average; Al2's p orbital along the axis of Vzz holds 0.68 electrons, and the two across it 0.78 each on average. These counts move charge from anions to cations, so they compare only between sites with like neighbours, and to about 0.03 electron. In our tests an imbalance of under 0.2 electron followed the gradient poorly.", "At La1, La2, La3, Ga1 and Ga2, a coarser mesh of k-points may change the gradient by up to a quarter, or by 0.04 × 10²¹ V/m² where it is small.", "Where the asymmetry is near 1, Vzz's sign and axis say little.", "The remaining notes are on the crystal's structure and ground state.", "The magnetic order is undecided, since the lowest states are too close to rank with confidence. DFT often gives a metal weak moments that the real one lacks, so this one's may not be real."]}, "run_times": {"this_property": ["r²SCAN single point with electric field gradients, 2 runs (18 atoms, spin-polarised): 62 s (192 k-points) and 1.9 min (7×7×7 k-mesh) on 16 vCPUs (AMD EPYC).", "r²SCAN single point (18 atoms, 192 k-points, spin-polarised): 1.8 min on 16 vCPUs (AMD EPYC).", "Together these used 75 vCPU-minutes."]}}